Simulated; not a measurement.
{"formula": "Cu2ZnSnSe4", "space_group": "I-42m", "property": "the optical frequencies, with the atoms that move in each", "method": {"name": "lattice dynamics at Γ, starting from the crystal as relaxed in HSE06+D3", "program": "our DFT code", "as_run": ["Our DFT code calculated the vibrations at Γ by perturbation theory in HSE06+D3, for the relaxed crystal. The force constants come from a coarser k-mesh than usual, on which soft polar vibrations come out too soft."], "in_general": "The harmonic frequencies at the zone centre of the primitive cell are calculated in the ground state's own method and magnetic order, for a metal or an insulator. They leave out the longitudinal shift, anharmonicity and the rest of the zone, so they can't show that a crystal is stable. Against 15 or more crystals' measurements, r²SCAN's and HSE06's highest frequency was typically 2 or 3% off, more if soft. Our DFT code gives the force constants, or VASP the forces on displaced atoms, from which our own scripts take them. The scripts impose the crystal's symmetry and the acoustic sum rule, and find the modes."}, "caution": "Some of these results are doubtful; see the notes after them.", "values": {"lowest_optical_vibration_at_Γ_in_cm⁻¹": null, "highest_vibration_at_Γ_without_the_longitudinal_shift_in_cm⁻¹": null}, "structure": {"cell": {"a": 5.623, "c": 11.315}, "sites": [["Cu", "4d", 0, 0.5, 0.25], ["Zn", "2a", 0, 0, 0], ["Sn", "2b", 0, 0, 0.5], ["Se", "8i", 0.2429, 0.2429, 0.1326]], "relaxed_in": "HSE06+D3", "starting_structure": "a calculated one from the Materials Project"}, "notes_on_the_results": {"notes": ["Our DFT code calculated the vibrations at Γ by perturbation theory in HSE06+D3, for the relaxed crystal. The force constants come from a coarser k-mesh than usual, on which soft polar vibrations come out too soft.", "This tool's values are printed only as calculated, and are too unsure to count as results. It has a soft vibration that may be polar, which may need a finer k-mesh than is used for a cell of this size.", "Optical vibrations at Γ in cm⁻¹, each with the element that has the largest share of its kinetic energy: 54 (×2, 39% Se), 66 (71% Cu), 79 (34% Se), 86 (×2, 37% Se), 156 (79% Cu), 162 (×2, 57% Cu), 180 (100% Se), 190 (100% Se), 198 (×2, 50% Se), 205 (100% Se), 213 (×2, 60% Se), 219 (71% Se), 235 (51% Zn), 240 (×2, 60% Se), 251 (58% Se). In a polar crystal these are the transverse frequencies.", "Each element's frequency in cm⁻¹, if one of its atoms moved in every primitive cell, all in step, with the other atoms held, as a root mean square over sites and directions: Cu 141, Zn 163, Sn 169 and Se 179. The root mean square of all the frequencies at Γ, with the three acoustic ones as zero, is 167 cm⁻¹."], "on_the_method": {"caveats": ["This is the stannite ordering. Neutron studies find the kesterite ordering, with Cu and Zn partly mixed."]}}, "run_times": {"this_calculation": ["Our DFT code, HSE06+D3 DFPT Γ-point phonons with their ground state (8 atoms, 32 k-points): 8.7 min on 16 vCPUs (AMD EPYC)."]}}